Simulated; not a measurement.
{"formula": "RbCaBr2F", "space_group": "P4/mmm", "property": "effective masses", "method": {"name": "r²SCAN+rVV10 without spin–orbit coupling or phonons, as the bare bands' conductivity masses, averaged over each edge's carriers at 300 K", "program": "The DFT code and BoltzTraP2 26.3.1", "known_error": "In our tests against HSE06 with spin–orbit coupling, r²SCAN's mean masses were 8% off for the electrons of 12 semiconductors and 13% off for the holes of nine, which were mostly too light."}, "notes": ["A carrier's mass is the harmonic mean over directions.", "The distance to the next band is the least at one k-point, among the states within 0.1 eV of the edge.", "The remaining notes are on the crystal's structure and ground state.", "The gap of a halide in r²SCAN+rVV10 is typically 25 to 35% too narrow, by our tests."], "values": {"electron_mass_mₑ": 0.38, "electron_masses_by_direction_mₑ": {"in the ab plane": 0.36, "along c": 0.42}, "electron_density_of_states_mass_mₑ": 0.37, "effective_density_of_conduction_states_at_300_K_per_cm3": 5.7e+18, "conduction_bottom_at": "Γ", "distance_to_the_next_conduction_band_eV": 0.33, "hole_mass_mₑ": 1.8, "hole_masses_by_direction_mₑ": {"in the ab plane": 2.3, "along c": 1.2}, "hole_density_of_states_mass_mₑ": 2.8, "effective_density_of_valence_states_at_300_K_per_cm3": 1.2e+20, "valence_top_at": "Γ", "distance_to_the_next_valence_band_eV": 0.1}, "structure": {"cell": {"a": 5.777, "c": 4.317}, "sites": [["Rb", "1a", 0, 0, 0], ["Ca", "1d", 0.5, 0.5, 0.5], ["Br", "2e", 0, 0.5, 0.5], ["F", "1c", 0.5, 0.5, 0]], "relaxed_in": "r²SCAN+rVV10", "starting_structure": "a calculated one from the Alexandria database"}, "ground_state": {"method": "r²SCAN+rVV10", "program": "dft", "energy_above_hull_meV_per_atom": 73, "magnetic_order": "none"}, "run_times": {"this_property": ["r²SCAN+rVV10 single point with band energies, 4 runs (5 atoms, 72 k-points): from 6 s (bands at 48 k-points) to 12 s (bands at 164 k-points) on 4 vCPUs (Intel Xeon), summing to 35 s.", "r²SCAN+rVV10 single point with band energies, 2 runs (5 atoms, 72 k-points, bands at 320 k-points): 5 to 11 s each on 16 vCPUs (Intel Xeon).", "BoltzTraP2, band interpolation and Boltzmann transport (5 atoms, 6 bands, 414 irreducible k-points): 13 s on 4 vCPUs (AMD EPYC).", "Together these used 7.5 vCPU-minutes."]}}